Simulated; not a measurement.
{"formula": "La6RhIn3", "space_group": "Pnnm", "property": "Bader charges", "method": {"name": "r²SCAN, with Bader's analysis of the density", "program": "our DFT code", "known_error": "In our tests on over 100 crystals, our DFT code's and VASP's mean charges of an element differed by 0.01 e in the median, and by about 0.3 e at most, in perchlorates, where our DFT code's match a calculation with all the electrons."}, "notes": ["Sites are numbered by element in the order of the structure's list, and are given only where an element's atoms differ by 0.05 e or more.", "A Bader charge is not an oxidation state: in a salt it's usually smaller, and in an alloy it also counts how the atoms share the space.", "Our own script averages the atoms' charges, and gives any maximum of the density on a bond between two like atoms of a non-metal or metalloid to those atoms.", "Electrons between the atoms, as in an electride, count as an atom's unless the density has a maximum there."], "structure": {"cell": {"a": 9.486, "b": 11.67, "c": 5.682}, "sites": [["La", "4g", 0.0073, 0.2329, 0], ["La", "4g", 0.3113, 0.9456, 0], ["La", "4g", 0.3449, 0.5636, 0], ["Rh", "2a", 0, 0, 0], ["In", "2c", 0, 0.5, 0], ["In", "4g", 0.3442, 0.247, 0]], "relaxed_in": "r²SCAN", "starting_structure": "a calculated one from the Alexandria database"}, "values": {"mean_charges_e": {"La": 1.09, "Rh": -1.93, "In": -1.54}, "charges_of_unlike_sites_e": {"La1": 1.1, "La2": 1.12, "La3": 1.06, "In1": -1.51, "In2": -1.56}, "mean_basin_volumes_Å3": {"La": 27.1, "Rh": 29.7, "In": 40.7}}, "ground_state": {"method": "r²SCAN", "program": "our DFT code", "energy_above_hull_meV_per_atom": 72, "magnetic_order": "none"}, "notes_on_the_results": {"notes": ["The remaining notes are on the crystal's structure and ground state.", "The crystal's relaxation began in space group P2_1/c with 20 atoms in the primitive cell, and ended within 0.03 Å of the higher symmetry of space group Pnnm."]}, "run_times": {"this_property": ["Our DFT code, r²SCAN single point with Bader charges (20 atoms, 144 k-points): 66 s on 16 vCPUs (Intel Xeon)."]}}